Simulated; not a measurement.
{"formula": "MgZnF4", "space_group": "Pnc2", "property": "band gap", "method": {"name": "HSE06, without phonons or spin–orbit coupling, but for the values that name the coupling", "program": "dft"}, "notes": ["Coordinates of k are in the reciprocal axes of the conventional cell."], "values": {"band_gap_eV": 7.31, "gap_type": "indirect, but nearly direct", "valence_top_at": "zone-boundary point k = (0.5, 0, 0)", "conduction_bottom_at": "Γ", "least_direct_gap_eV": 7.34, "least_direct_gap_at": "Γ", "band_gap_with_spin_orbit_eV": 7.3}, "structure": {"cell": {"a": 5.096, "b": 4.63, "c": 5.606}, "sites": [["Mg", "2a", 0, 0, 0], ["Zn", "2b", 0.5, 0, 0.3183], ["F", "4c", 0.1631, 0.2331, 0.2685], ["F", "4c", 0.3268, 0.7276, 0.5407]], "relaxed_in": "r²SCAN", "starting_structure": "a calculated one from the Alexandria database"}, "ground_state": {"method": "r²SCAN", "program": "dft", "energy_above_hull_meV_per_atom": 6, "band_gap_eV": 5.52, "magnetic_order": "none"}, "notes_on_the_results": {"notes": ["The gap with spin–orbit coupling is HSE06's, less the 0.01 eV that the coupling takes from the gap in r²SCAN on this structure."], "on_the_method": {"known_error": "In our tests on 19 halides to which it gave over 6 eV, HSE06 was 2 eV narrower than the measured gap on average."}}, "run_times": {"this_property": ["HSE06 single point with band energies (12 atoms, 54 k-points, bands at 4 k-points): 16 s on 16 vCPUs (AMD EPYC).", "r²SCAN+SOC single point with band energies (12 atoms, 72 k-points, with a search for the band edges over many further k-points): 21 s on 16 vCPUs (AMD EPYC).", "Together these used 9.9 vCPU-minutes.", "Of these, the runs added for a study of the band edges with spin–orbit coupling (methods run: r²SCAN+SOC) used 5.6 vCPU-minutes.", "A calculation may also rest on runs that weren't added for it."]}}